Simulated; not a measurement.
{"formula": "Mg4RhAu3", "space_group": "P4/mmm", "property": "Bader charges", "method": {"name": "r²SCAN, with Bader's analysis of the density", "program": "our DFT code", "known_error": "In our tests on over 100 crystals, our DFT code's and VASP's mean charges of an element differed by 0.01 e in the median, and by about 0.3 e at most, in perchlorates, where our DFT code's match a calculation with all the electrons."}, "notes": ["Sites are numbered by element in the order of the structure's list, and are given only where an element's atoms differ by 0.05 e or more.", "A Bader charge is not an oxidation state: in a salt it's usually smaller, and in an alloy it also counts how the atoms share the space.", "Our own script averages the atoms' charges, and gives any maximum of the density on a bond between two like atoms of a non-metal or metalloid to those atoms.", "Electrons between the atoms, as in an electride, count as an atom's unless the density has a maximum there.", "The values leave out spin–orbit coupling."], "values": {"mean_charges_e": {"Mg": 1.61, "Rh": -1.76, "Au": -1.56}, "charges_of_unlike_sites_e": {"Au1": -1.6, "Au2": -1.54}, "mean_basin_volumes_Å3": {"Mg": 5.5, "Rh": 26.1, "Au": 28.6}}, "structure": {"cell": {"a": 3.214, "c": 12.971}, "sites": [["Mg", "2g", 0, 0, 0.1114], ["Mg", "2g", 0, 0, 0.3702], ["Rh", "1c", 0.5, 0.5, 0], ["Au", "1d", 0.5, 0.5, 0.5], ["Au", "2h", 0.5, 0.5, 0.2396]], "relaxed_in": "r²SCAN", "starting_structure": "a calculated one from the Alexandria database"}, "ground_state": {"method": "r²SCAN", "program": "our DFT code", "energy_above_hull_meV_per_atom": 8, "magnetic_order": "none"}, "run_times": {"this_property": ["Our DFT code, r²SCAN single point with Bader charges (8 atoms, 676 k-points): 22 s on 4 vCPUs (AMD EPYC)."]}}